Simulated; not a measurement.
{"formula": "RhBrCl2", "space_group": "C2/m", "property": "effective masses", "method": {"name": "r²SCAN+rVV10 without spin–orbit coupling or phonons, as the bare bands' conductivity masses, averaged over each edge's carriers at 300 K", "program": "The DFT code and BoltzTraP2 26.3.1", "known_error": "We have no test on the edges of a gap that may lie between d levels, whose masses depend strongly on the functional."}, "notes": ["The layers lie in the ab plane.", "A carrier's mass is the harmonic mean over directions.", "The distance to the next band is the least at one k-point, among the states within 0.1 eV of the edge.", "Coordinates of k are in the reciprocal axes of the conventional cell.", "The remaining notes are on the crystal's structure and ground state.", "In our tests on compounds of Rh, Ir, Pd, Pt or Au with oxygen or a halogen, the gap in r²SCAN+rVV10 was typically 30 to 50% narrower than HSE06's, which may itself be too wide."], "caution": "Some of these results are doubtful; see the notes after them.", "structure": {"cell": {"a": 6.004, "b": 10.67, "c": 6.044, "beta": 107.22}, "sites": [["Rh", "4g", 0, 0.1691, 0], ["Br", "4i", 0.2287, 0, 0.2425], ["Cl", "8j", 0.2451, 0.3232, 0.2282]], "relaxed_in": "r²SCAN+rVV10", "starting_structure": "a calculated one from the Open Quantum Materials Database"}, "values": {"electron_mass_mₑ": 1.8, "electron_masses_by_direction_mₑ": {"at 13° from [101]": 1.1, "along b": 2.7, "at 13° from [10−1]": 3.3}, "electron_mass_within_layers_mₑ": 2.6, "electron_density_of_states_mass_mₑ": 3.2, "effective_density_of_conduction_states_at_300_K_per_cm3": 1.5e+20, "conduction_bottom_at": "near k = (0.18, 1, 0.35)", "distance_to_the_next_conduction_band_eV": 0.0, "hole_mass_mₑ": 1.7, "hole_masses_by_direction_mₑ": {"at 16° from [10−1]": 1.1, "along b": 1.8, "at 15° from [101]": 3.0}, "hole_mass_within_layers_mₑ": 1.5, "hole_density_of_states_mass_mₑ": 1.8, "effective_density_of_valence_states_at_300_K_per_cm3": 5.8e+19, "valence_top_at": "zone-boundary point k = (0, 1, 0)", "distance_to_the_next_valence_band_eV": 0.3}, "ground_state": {"method": "r²SCAN+rVV10", "program": "dft", "energy_above_hull_meV_per_atom": 1, "magnetic_order": "none"}, "notes_on_the_results": {"notes": ["The gap of these bands, 1.52 eV, is well under HSE06's with spin–orbit coupling, 2.68, but HSE06 can overstate the gaps of such compounds, so either may be the nearer."]}, "run_times": {"this_property": ["r²SCAN+rVV10 single point with band energies, 5 runs (8 atoms, 60 k-points): from 6 s (bands at 294 k-points) to 14 s (bands at 254 k-points) on 16 vCPUs, summing to 48 s.", "r²SCAN+rVV10 single point with band energies (8 atoms, 60 k-points, bands at 1 k-point): 8 s on 4 vCPUs (Intel Xeon).", "BoltzTraP2, band interpolation and Boltzmann transport (8 atoms, 7 bands, 602 irreducible k-points): 7 s on 4 vCPUs (AMD EPYC).", "Together these used 14 vCPU-minutes."]}}